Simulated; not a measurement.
{"fragment": "AlH3", "formula": "AlH3", "face": "γ-TiAl(110)", "about": "Part of a network of reactions for the thermal atomic layer deposition of TiAl on itself. The slab was cut from the crystal at rev-vdW-DF2's lattice (a = 2.808, c = 4.064 Å), and is 8.4 Å thick, with its lowest 57% of atoms held and Al outermost. Its indices are those of the usual four-atom cell, whose a is √2 times that one. In rev-vdW-DF2 it had the lowest surface energy, by only 1 to 3%, of 8 endings of 5 low-index faces that aren't polar, each in its smallest cell, at chemical potentials midway between those of the film's equilibria with its two neighbouring solids. In rev-vdW-DF2's tests of this slab with Cl, CO and an adatom, a finer k-mesh than the energies' moved an energy of adsorption by up to 0.02 eV (1.3%), a wider cell (where the site was the same) by 0.02 eV (1.4%), and more held layers by 0.09 eV (6.0%), where the percentages are of those energies' mean size. The film is taken to be this form of the crystal, though it may grow in another, or be amorphous. The clean slab has no moment in rev-vdW-DF2, but r²SCAN+rVV10 has a magnetic state that is 5 meV an atom lower, which isn't used.", "method": "Plane-wave PAW DFT. rev-vdW-DF2 made the structures and vibrations, from starts that learned potentials proposed, and r²SCAN+rVV10, optB88-vdW and RPBE are single points on those structures. optB88-vdW is close kin to rev-vdW-DF2, so their agreement shows little, and RPBE has no dispersion, so it binds large fragments too weakly. A star marks what is adsorbed. Each fragment is alone in its cell on a clean face, where a film that grows is crowded and rough. Energies are electronic, with no zero-point energy unless they say so. The slab is Al48Ti36, with its lowest 48 atoms held, in a cell of 1.37 nm² by 25 Å, with a dipole correction. Its k-mesh is 2×2 shifted for structures and 3×3 for energies, which are extrapolated from a Gaussian smearing of 0.2 eV. Each energy had a search for lower electronic states. rev-vdW-DF2's also tested for a magnet, and the other methods have spin only where it found one. Free molecules and solids were relaxed in rev-vdW-DF2 too, in cells and meshes of their own, and each method has one cutoff for them and the slab. Atoms count as bonded within 1.22 times the sum of their covalent radii plus 0.1 Å, and hollows of different stacking aren't told apart. Wavenumbers are with the slab held still, so by the reduced mass the stretch of a bond to one of its atoms is too low, by up to about half where that atom is much the lighter.", "search": "The learned potential PET-MAD relaxed 32 starts, which were made by docking it at random sites. It then tried 16 changes to the lowest. Another learned potential relaxed 96 more starts. DFT relaxed 3 of the proposed structures.", "known_errors": ["Against 9 binding energies of H, O and small molecules on Ru, Rh and Ir, derived from measurements, the mean absolute error was 0.33 eV (29% of the mean size) in rev-vdW-DF2, 0.49 (43%) in r²SCAN+rVV10, 0.33 (29%) in optB88-vdW and 0.29 (25%) in RPBE. In rev-vdW-DF2, all of them were too strong. RPBE's error is mostly that of NH₃ and two alkanes, which it binds too weakly or not at all. In rev-vdW-DF2, 7 differences between them of over 0.2 eV (0.61 on average) were 25% off, and 100% had the right sign. So rev-vdW-DF2 missed our pass mark (0.2 eV and 25%, with differences under 50% off and 85% right in sign). Trends between faces are barely tested. No measured case had a halogen, a precursor or a large ligand, or was on Mo or a compound.", "In all 26 whole reactions that were checked against tabulated enthalpies (of metal halides, carbonyls and RuO₄), all four methods put the way from the gaseous precursor to the film too far uphill, by a mean 1.6 to 1.9 eV a molecule (47% to 57% of the mean size). Their spread doesn't show this error, and how it's shared among the steps is unknown.", "A random 75 early fragments were searched again, about three times as hard and from another seed. In rev-vdW-DF2 that found a state over 0.1 eV lower (3% of a mean formation energy) in 6 of them, by at most 0.8 eV. The larger ones among them had had about 50 to 65 starts on PET-MAD, where later ones have 112."], "first_starts_that_became_something_else_on_PET-MAD": {"AlH2* + H*": 5, "AlH* + 2 H*": 4}, "adsorption_energy_eV": {"reaction": "AlH3(g) → AlH3*", "rev-vdW-DF2": -2.02, "r²SCAN+rVV10": -2.29, "optB88-vdW": -1.92, "RPBE": -1.58, "range": "0.71 eV, 36% of their mean size (0.37 eV without RPBE)", "signs": "agree"}, "formation_energy_eV": {"reaction": "Al(solid) + 1.5 H2(g) → AlH3*", "rev-vdW-DF2": -0.64, "r²SCAN+rVV10": -0.74, "optB88-vdW": -0.71, "RPBE": -0.28, "range": "0.46 eV, 78% of their mean size (0.10 eV without RPBE)", "signs": "agree"}, "desorption": {"about": "Whole, by detailed balance with an ideal gas, assuming that every collision sticks with no barrier, on 15 sites a nm². It may react sooner. The adsorbate's atoms vibrate harmonically on a rigid slab, with imaginary modes and those under 50 cm⁻¹ raised to that, which understates the entropy of what is loosely bound.", "°C": [200, 300, 400], "rev-vdW-DF2_zero_point_change_on_adsorbing_eV": 0.06, "free_energy_of_adsorption_at_10_Pa_eV": {"rev-vdW-DF2": [-0.82, -0.58, -0.34], "r²SCAN+rVV10": [-1.08, -0.84, -0.6], "optB88-vdW": [-0.71, -0.47, -0.23], "RPBE": [-0.38, -0.13, 0.11]}, "log10_rate_constant_per_s": {"rev-vdW-DF2": [-4.6, -0.9, 1.6], "r²SCAN+rVV10": [-7.4, -3.3, -0.4], "optB88-vdW": [-3.4, 0.0, 2.4], "RPBE": [0.1, 2.9, 4.9], "range": [7.5, 6.2, 5.3], "range_without_RPBE": [4.0, 3.3, 2.8]}}, "in_rev-vdW-DF2": {"bonded": "Al to 2 Al and 2 Ti; H to 1 Al; H to 1 Al and 1 Ti", "bonds_to_the_slab_Å": {"Al1–Al(s)": [2.55, 2.71], "Al1–Ti(s)": [2.76, 2.9], "H2–Al(s)": [1.71], "H3–Ti(s)": [1.88], "H3–Al(s)": [1.97]}, "own_bonds_Å": {"Al1–H2": 1.81, "Al1–H3": 1.92, "Al1–H4": 1.6}, "bader_charge_e": -1.21, "bader_charges_e": {"Al1": 1.16, "H2": -0.89, "H3": -0.78, "H4": -0.69}, "work_function_eV": {"clean": 4.29, "with_it": 4.43}, "d_band_centre_of_the_bonded_atoms_when_clean_eV": 1.13, "largest_move_of_a_slab_atom_Å": 0.41, "wavenumbers_cm-1": "93 232 264 386 448 569 579 705 1058 1236 1406 1831", "poses_and_their_eV_above_it_on_the_structures_mesh": [["Al to 2 Al and 2 Ti; H to 1 Al; H to 1 Al and 1 Ti", 0.0], ["Al to 4 Al and 1 Ti; H to 1 Al (×2)", 0.09]], "structure_Å": "Al1 0.00 0.00 1.30; H2 -1.75 -0.04 1.77; H3 -0.43 -1.74 0.62; H4 0.61 0.05 2.77; Ti(s) 0.10 -1.32 -1.13; Ti(s) 0.10 1.42 -1.23; Al(s) -2.28 0.15 0.15; Al(s) 2.36 0.07 -0.03; Al(s) -2.00 -2.75 -0.03"}, "run_times": ["a search for a fragment's poses with the learned potential PET-MAD (88 atoms): 312 s on 16 vCPUs (Intel Xeon).", "relaxations with a learned potential, and not DFT (88 atoms): 15 s on one shared H100.", "rev-vdW-DF2 relaxation of a slab, 4 runs (84 to 88 atoms): 24 to 78 s each on 16 vCPUs (AMD EPYC).", "rev-vdW-DF2 single point on a slab, with a search for lower electronic states, 4 runs (84 to 88 atoms): 22 to 260 s each on 16 vCPUs (AMD EPYC).", "r²SCAN+rVV10 single point on a slab, with a search for lower electronic states, 2 runs (84 to 88 atoms): 85 to 182 s each on 16 vCPUs (AMD EPYC, Intel Xeon).", "optB88-vdW single point on a slab, with a search for lower electronic states, 2 runs (84 to 88 atoms): 35 to 46 s each on 16 vCPUs (AMD EPYC).", "RPBE single point on a slab, with a search for lower electronic states, 2 runs (84 to 88 atoms): 26 to 34 s each on 16 vCPUs (AMD EPYC).", "rev-vdW-DF2 force constants of an adsorbate by finite differences in the DFT code (88 atoms): 678 s on 16 vCPUs (Intel Xeon)."]}